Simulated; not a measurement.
{"formula": "Ca2PtSn3", "space_group": "Cm", "property": "relaxed structure and formation energy", "method": {"name": "r²SCAN", "program": "dft", "known_error": "On alloys and other crystals with few anions or none in our tests, it missed measured formation enthalpies by 0.05 eV per atom and volumes by 1.5% on average. Its competing phases and elements may have used any of our builds. Put on one zero, their energies agreed within 0.13 meV per atom in nine of ten, but about one magnetic run in fifty ended in another state."}, "notes": ["A learned potential took the relaxation's first steps, and DFT finished it. No distortion of lower symmetry was looked for, except any that an order of spins or orbitals brings, so the crystal may be unstable against one.", "The values with spin–orbit coupling rest on a further run, with no atom moved. All the others leave it out.", "The hull is built from a list of measured and predicted phases of these elements, in the same method. Most of those were relaxed by a learned potential and then loosely by DFT, which in a few left the potential's cell as it was.", "In our tests the cohesive energies of 22 transition metals missed by 0.4 eV per atom on average, and a compound carries its elements' errors in proportion.", "The states at the Fermi level are averaged over about 0.1 eV.", "A label such as Ca1 counts that element's sites, in the structure's order.", "The formation energy is relative to fcc Ca, fcc Pt and grey Sn.", "Our list of phases has no other structure of this formula, so none was compared.", "r²SCAN puts grey tin, the reference for Sn, about 0.1 eV per atom too far below white tin, the metal (against the real difference in Mehl et al., arXiv:2010.07168). So a metal's formation energy can be about 0.1 eV too high for each Sn atom, as our fit to measured intermetallics also finds, with a wide scatter. That changes its energy above the hull only where elemental Sn is a competing phase."], "structure": {"cell": {"a": 10.955, "b": 4.852, "c": 7.659, "beta": 131.95}, "sites": [["Ca", "2a", 0, 0, 0], ["Ca", "2a", 0.1089, 0, 0.6068], ["Pt", "2a", 0.3668, 0, 0.5627], ["Sn", "2a", 0.3801, 0, 0.2157], ["Sn", "2a", 0.6796, 0, 0.9569], ["Sn", "2a", 0.7256, 0, 0.4077]], "relaxed_in": "r²SCAN", "before_relaxation": {"source": "a calculated one from the Alexandria database", "space_group": "Cm", "cell": {"a": 11.045, "b": 4.839, "c": 7.637, "beta": 130.96}, "sites": [["Ca", "2a", 0, 0, 0], ["Ca", "2a", 0.1129, 0, 0.6106], ["Pt", "2a", 0.372, 0, 0.5714], ["Sn", "2a", 0.385, 0, 0.2211], ["Sn", "2a", 0.6807, 0, 0.9558], ["Sn", "2a", 0.7298, 0, 0.4118]]}}, "values": {"formation_energy_eV_per_atom": -0.708, "energy_above_hull_meV_per_atom": 66, "cohesive_energy_eV_per_atom": 3.98, "band_gap_eV": 0.0, "states_at_fermi_level_per_eV_per_atom": 0.42, "unenhanced_sommerfeld_coefficient_mJ_per_K2_per_mol_of_atoms": 0.98, "density_g_per_cm3": 6.93, "volume_Å3_per_atom": 25.23, "magnetic_order": "none", "formation_energy_with_spin_orbit_eV_per_atom": -0.699, "band_gap_with_spin_orbit_eV": 0.0, "states_at_fermi_level_with_spin_orbit_per_eV_per_atom": 0.41, "dimensions_of_bonding": 3, "is_polar": true, "nearest_neighbours_Å": {"Pt–Sn": 2.65, "Ca–Pt": 3.06, "Ca–Sn": 3.28}, "neighbours": {"Ca1": "9 Sn at 3.28 to 3.64 Å, 3 Pt (1 at 3.40 and 2 at 3.56 Å) and 4 Ca (1 at 3.91, 1 at 3.95 and 2 at 4.01 Å)", "Ca2": "3 Pt (1 at 3.06 and 2 at 3.44 Å), 9 Sn at 3.30 to 3.95 Å and 4 Ca (1 at 3.91, 1 at 3.95 and 2 at 4.01 Å)", "Pt": "4 Sn (1 at 2.65, 2 at 2.69 and 1 at 2.76 Å) and 6 Ca at 3.06 to 3.56 Å", "Sn1": "1 Pt at 2.76 Å, 3 Sn (2 at 2.97 and 1 at 3.01 Å) and 6 Ca at 3.30 to 3.64 Å", "Sn2": "1 Pt at 2.65 Å, 3 Sn (2 at 2.97 and 1 at 3.14 Å) and 5 Ca (2 at 3.28 and 3 at 3.30 Å) [1 more Ca at 3.95 Å]", "Sn3": "2 Pt at 2.69 Å (129° apart), 2 Sn at 3.01 and 3.14 Å and 6 Ca (1 at 3.37, 3 at 3.38 and 2 at 3.53 Å)"}, "lowest_mixture_of_other_formulas": [{"formula": "CaSn2", "space_group": "R-3m", "share_of_atoms": 0.5, "formation_energy_eV_per_atom": -0.548, "structure_is_by_analogy": true}, {"formula": "CaPtSn", "space_group": "Pnma", "share_of_atoms": 0.5, "formation_energy_eV_per_atom": -1.0, "structure_is_from": "the Materials Project"}], "energy_above_that_mixture_meV_per_atom": 66}, "notes_on_the_results": {"notes": ["No moments survive from a start with parallel spins."]}, "run_times": {"relaxation_and_ground_state": ["The learned potential PET-MAD, first guess at the structure, which DFT may not use (6 atoms): 15 s on 4 vCPUs (AMD EPYC).", "r²SCAN single point, 4 runs (6 atoms): from 15 s (240 k-points, light settings) to 39 s (576 k-points) on 4 vCPUs (AMD EPYC), summing to 98 s.", "r²SCAN relaxation (6 atoms, 288 k-points, 7 steps): 19 s on 16 vCPUs (AMD EPYC).", "r²SCAN single point with band energies (6 atoms, 288 k-points, bands at 404 k-points): 21 s on 16 vCPUs (AMD EPYC).", "r²SCAN single point with density of states (6 atoms, 144 k-points, 1,152-point k-mesh for the density of states): 14 s on 16 vCPUs (AMD EPYC).", "r²SCAN+SOC single point with density of states (6 atoms, 144 k-points, 1,152-point k-mesh for the density of states): 61 s on 16 vCPUs (AMD EPYC).", "Together these used 38 vCPU-minutes."]}}